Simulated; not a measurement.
{"material": "amorphous SiO₂/largely crystalline HfO₂ with an oxide layer of 75% Li and 25% Eu", "family": "dipole layers between amorphous silica and largely crystalline hafnia", "design": {"dopant": "Li", "codopant": "Eu", "share": 25}, "added_cations_1e14_per_cm2": {"Eu": 1.81, "Li": 5.44}, "method": "Learned potentials made this structure. NEP89 quenched the two films, and PET-MAD relaxed them, and then, with every mass set to 25 u, melted the middle of the stack at 5000 K, held it at 3200 K for 4.5 ps, cooled it to 1400 K in 9 ps and then to 100 K, and relaxed it. r²SCAN in VASP at 420 eV (PAW, Γ point, dipole correction) then relaxed it for up to 12 steps, towards 0.12 eV/Å. Atoms tagged 0 stayed where the potentials put them, and those tagged 2 moved as one body. A threshold shift is the vacuum step of a blank, which is the same stack with a layer of HfO₂, less this stack's. The learned potential is poor for open 4f shells, so it melted Y in place of Eu, and only the DFT relaxation tells the two apart. There Eu is trivalent, with its 4f electrons held in the core, so their levels are left out of the gap. Our DFT code has no PAW file of Eu, Gd or Yb with 4f in the core, so VASP calculated these cells. The undoped ones are our DFT code's.", "check_against_measurements": "This method missed its check: for six elements, differences between mean shifts were 0.32 V off, where 0.25 was allowed and predicting no change gives 0.44. That supports a large change's direction, and not its size. The other quantities are unchecked. No measured shift was compared for Eu. No measured shift was compared for Li.", "limits": "There is no silicon channel, gate metal or fixed charge, and the layer was put at the interface by hand. The potentials have no explicit long-range electrostatics. PET-MAD's energies favour large dipoles more than r²SCAN's do, so it probably exaggerates differences between layers. The slab's free faces can set its gap. The melt's height is fixed by an assumed volume for each oxide, which the added thickness mostly repeats.", "note": "This is one small glass. Its step scatters from glass to glass by 0.6 to 1.2 V, depending on the layer, so only the mean of many is a prediction. A state's shares are of its weight inside VASP's PAW spheres, and another division would give other shares.", "zero_of_the_shifts": "The blank only adds HfO₂ to HfO₂, which should shift nothing, yet its vacuum step lies 0.26 ± 0.05 V from that of the stack with no layer, for an unknown cause. So the zero of these shifts is unsure by about that much, and those from the blank were mostly more negative than the measured ones.", "threshold_shift_of_all_cells_V": {"mean": -0.708, "standard_error": 0.075, "cells": 128, "mean_from_the_stack_with_no_layer": -0.443}, "r2SCAN": {"vacuum_step_hafnia_less_silica_eV": -0.325, "slab_gap_eV": 4.321, "highest_filled_state_shares": {"Si": 0.0, "O": 0.95, "Hf": 0.05, "Li": 0.0, "Eu": 0.0}, "lowest_empty_state_shares": {"Si": 0.0, "O": 0.13, "Hf": 0.87, "Li": 0.0, "Eu": 0.0}, "threshold_shift_V": -1.276, "largest_force_left_eV_per_angstrom": 0.094, "dopants": {"Eu": {"effective_coordination_number": 5.41, "oxygen_bond_angstrom": 2.31, "share_of_its_oxygens_on_Si": 0.58, "share_of_its_oxygens_on_Hf": 0.67}, "Li": {"effective_coordination_number": 3.18, "oxygen_bond_angstrom": 1.977, "share_of_its_oxygens_on_Si": 0.45, "share_of_its_oxygens_on_Hf": 0.7}}, "Si_O_Si_bridges": 40, "oxygens_on_one_Si": 18, "O_O_bonds": 0}, "structure_from_the_learned_potentials": {"cell_angstrom": [10.5, 10.5, 28.0], "elements": "Si Si Si Si O Si O O O O O O O O Si O Si O O O O Si Si O Si O Si Si O Si O Si O O Si O O Si Si O Si O O O Si O Si O O O O O O O O Si O O O Si O O O O O O Si O O O Si O O O O Hf Hf Hf O O Hf O Hf O Hf O O Hf O O Hf Hf O O Hf Hf O O Hf Hf O O O O Hf O O Hf O Hf O O Hf O O O O O O O Hf O O O O Hf Hf O O O O O Hf Hf O O O O O O O O Hf Hf Li O Li O Li Li O Eu Li Eu O O O Li", "tags": "10110101010010101001100110010000001010010001110011011111001011010101111012222222211112211112212111111122111221212121221211121121221112221212222211111111111111", "positions_angstrom": [[5.677, 1.179, 10.986], [0.029, 0.477, 6.337], [2.384, 1.552, 18.662], [1.266, 1.276, 9.925], [0.359, 4.674, 5.698], [9.584, 2.892, 11.108], [9.82, 3.483, 7.72], [9.298, 1.445, 11.82], [0.684, 6.24, 7.908], [6.958, 0.643, 11.826], [0.181, 1.954, 5.686], [3.672, 9.9, 7.989], [10.064, 7.765, 10.025], [10.15, 7.222, 5.709], [4.794, 3.696, 9.639], [7.643, 7.976, 5.787], [10.256, 6.316, 9.212], [6.54, 6.491, 7.585], [8.519, 3.264, 5.417], [5.222, 0.046, 9.95], [0.323, 7.054, 14.688], [5.299, 6.483, 8.597], [2.772, 0.63, 7.388], [9.207, 3.158, 17.15], [8.48, 0.072, 11.51], [7.267, 3.893, 7.639], [9.726, 9.904, 8.858], [3.197, 2.338, 11.825], [4.418, 3.445, 8.088], [9.18, 8.419, 6.213], [9.658, 9.838, 5.538], [4.358, 3.107, 6.518], [4.987, 6.878, 5.506], [2.139, 1.494, 8.616], [0.149, 7.047, 11.443], [1.559, 10.446, 6.546], [8.988, 9.476, 12.549], [0.732, 6.16, 6.278], [6.57, 6.749, 5.996], [5.285, 7.991, 9.176], [3.713, 6.039, 6.169], [9.44, 8.628, 7.832], [3.912, 6.239, 7.773], [5.863, 2.574, 10.142], [4.317, 9.296, 9.425], [2.575, 5.529, 13.736], [8.556, 4.02, 8.594], [9.779, 0.637, 7.782], [4.591, 1.564, 12.144], [8.932, 3.012, 14.553], [2.232, 6.563, 5.776], [0.388, 2.576, 10.179], [5.326, 5.272, 9.73], [10.402, 1.213, 16.342], [8.435, 3.228, 9.983], [9.115, 2.078, 15.833], [7.074, 5.351, 5.346], [8.817, 5.601, 8.917], [9.418, 6.759, 12.454], [9.993, 3.36, 6.109], [0.564, 5.714, 10.518], [2.247, 1.14, 11.219], [3.708, 4.437, 5.821], [0.584, 10.27, 9.783], [3.584, 1.677, 6.429], [9.709, 4.026, 12.177], [7.146, 3.866, 6.015], [3.534, 3.502, 10.69], [3.371, 8.772, 10.609], [8.529, 10.14, 9.935], [2.476, 4.024, 14.364], [5.812, 2.971, 5.784], [5.914, 0.286, 17.499], [0.649, 6.707, 22.601], [7.652, 6.706, 22.594], [4.152, 0.088, 21.123], [5.901, 2.752, 22.224], [7.651, 0.09, 21.125], [5.901, 4.223, 20.831], [9.403, 6.751, 20.638], [9.4, 2.752, 22.23], [7.884, 6.404, 14.505], [4.017, 9.669, 17.381], [3.934, 0.476, 19.08], [0.536, 9.834, 17.136], [5.902, 6.75, 20.638], [9.402, 4.223, 20.84], [0.627, 4.409, 17.296], [4.38, 5.498, 18.91], [9.597, 5.679, 16.789], [7.489, 9.727, 16.558], [7.652, 5.338, 21.121], [7.647, 3.9, 22.651], [0.42, 5.442, 18.992], [0.652, 5.34, 21.126], [5.83, 7.393, 14.775], [7.64, 2.11, 18.954], [5.409, 8.84, 16.179], [9.096, 8.164, 14.122], [9.573, 1.643, 18.569], [5.664, 6.896, 12.815], [1.094, 2.728, 18.419], [2.398, 1.503, 20.641], [2.4, 9.476, 20.84], [5.671, 1.886, 18.585], [0.19, 8.224, 18.248], [2.335, 5.645, 16.899], [0.649, 0.09, 21.127], [5.903, 1.5, 20.641], [5.882, 6.894, 18.461], [2.397, 6.754, 20.643], [8.884, 10.385, 18.021], [4.151, 5.338, 21.122], [7.856, 1.054, 15.657], [4.153, 6.705, 22.596], [7.601, 7.892, 17.726], [9.4, 9.474, 20.835], [4.152, 3.897, 22.649], [2.261, 8.695, 16.503], [5.902, 9.472, 20.834], [4.282, 4.395, 17.168], [5.988, 3.457, 17.375], [5.593, 6.085, 16.494], [0.65, 1.457, 22.601], [1.384, 7.794, 12.103], [9.372, 6.83, 18.467], [2.401, 2.752, 22.227], [3.632, 2.755, 18.328], [7.65, 9.148, 22.651], [0.648, 9.15, 22.652], [7.581, 5.611, 18.98], [4.33, 8.181, 18.608], [2.146, 7.012, 15.372], [2.4, 8.002, 22.228], [4.152, 9.147, 22.65], [0.651, 3.9, 22.654], [0.824, 0.4, 19.026], [7.651, 1.457, 22.6], [2.415, 0.591, 17.236], [4.15, 1.455, 22.596], [2.401, 4.224, 20.838], [9.4, 1.503, 20.644], [5.901, 8.0, 22.224], [9.4, 8.001, 22.224], [1.746, 9.39, 11.163], [1.039, 4.02, 15.183], [7.409, 6.34, 12.446], [9.565, 9.184, 15.78], [7.718, 5.724, 16.267], [7.752, 1.667, 13.77], [3.751, 7.732, 14.353], [3.577, 7.093, 12.266], [7.663, 3.849, 18.165], [9.761, 4.981, 14.068], [7.261, 8.865, 14.644], [2.499, 2.961, 13.116], [3.684, 3.728, 15.374], [2.707, 6.906, 18.775]]}, "structure_after_r2SCAN": {"cell_angstrom": [10.5, 10.5, 28.0], "elements": "Si Si Si Si O Si O O O O O O O O Si O Si O O O O Si Si O Si O Si Si O Si O Si O O Si O O Si Si O Si O O O Si O Si O O O O O O O O Si O O O Si O O O O O O Si O O O Si O O O O Hf Hf Hf O O Hf O Hf O Hf O O Hf O O Hf Hf O O Hf Hf O O Hf Hf O O O O Hf O O Hf O Hf O O Hf O O O O O O O Hf O O O O Hf Hf O O O O O Hf Hf O O O O O O O O Hf Hf Li O Li O Li Li O Eu Li Eu O O O Li", "tags": "10110101010010101001100110010000001010010001110011011111001011010101111012222222211112211112212111111122111221212121221211121121221112221212222211111111111111", "positions_angstrom": [[5.568, 1.191, 11.003], [0.029, 0.477, 6.337], [1.847, 1.624, 18.409], [1.246, 1.266, 9.904], [0.359, 4.674, 5.698], [9.591, 2.869, 11.065], [9.82, 3.483, 7.72], [9.345, 1.407, 11.735], [0.684, 6.24, 7.908], [6.904, 0.752, 11.796], [0.181, 1.954, 5.686], [3.672, 9.9, 7.989], [9.93, 7.839, 9.971], [10.15, 7.222, 5.709], [4.75, 3.705, 9.638], [7.643, 7.976, 5.787], [10.238, 6.372, 9.21], [6.54, 6.491, 7.585], [8.519, 3.264, 5.417], [5.047, -0.02, 10.102], [-0.179, 7.114, 14.609], [5.299, 6.483, 8.597], [2.772, 0.63, 7.388], [8.665, 3.185, 16.875], [8.404, 0.127, 11.454], [7.267, 3.893, 7.639], [9.726, 9.904, 8.858], [3.101, 2.36, 11.809], [4.418, 3.445, 8.088], [9.18, 8.419, 6.213], [9.658, 9.838, 5.538], [4.358, 3.107, 6.518], [4.987, 6.878, 5.506], [2.139, 1.494, 8.616], [-0.094, 7.191, 11.456], [1.559, 10.446, 6.546], [8.773, 9.463, 12.461], [0.732, 6.16, 6.278], [6.57, 6.749, 5.996], [5.248, 7.987, 9.193], [3.713, 6.039, 6.169], [9.44, 8.628, 7.832], [3.912, 6.239, 7.773], [5.78, 2.545, 10.115], [4.21, 9.242, 9.436], [1.868, 5.5, 13.533], [8.556, 4.02, 8.594], [9.779, 0.637, 7.782], [4.529, 1.656, 12.194], [8.344, 3.027, 14.268], [2.232, 6.563, 5.776], [0.401, 2.589, 10.127], [5.316, 5.264, 9.723], [9.848, 1.222, 16.075], [8.415, 3.192, 9.957], [8.576, 2.105, 15.56], [7.074, 5.351, 5.346], [8.817, 5.601, 8.917], [9.082, 6.785, 12.298], [9.993, 3.36, 6.109], [0.566, 5.899, 10.565], [2.252, 1.1, 11.176], [3.708, 4.437, 5.821], [0.566, 10.268, 9.779], [3.584, 1.677, 6.429], [9.759, 4.033, 12.08], [7.146, 3.866, 6.015], [3.478, 3.538, 10.686], [3.133, 8.655, 10.462], [8.475, 10.2, 9.874], [1.998, 4.021, 14.208], [5.812, 2.971, 5.784], [5.362, 0.349, 17.22], [0.096, 6.789, 22.325], [7.1, 6.788, 22.318], [3.599, 0.17, 20.848], [5.348, 2.834, 21.948], [7.099, 0.172, 20.849], [5.349, 4.305, 20.556], [8.851, 6.833, 20.363], [8.848, 2.834, 21.955], [7.405, 6.412, 14.31], [3.5, 9.741, 17.117], [3.404, 0.557, 18.813], [0.021, 9.876, 16.897], [5.35, 6.832, 20.362], [8.849, 4.305, 20.564], [0.105, 4.454, 17.092], [3.838, 5.602, 18.664], [9.062, 5.676, 16.56], [6.953, 9.771, 16.329], [7.099, 5.42, 20.845], [7.095, 3.982, 22.376], [-0.112, 5.516, 18.747], [0.099, 5.422, 20.851], [5.371, 7.386, 14.574], [7.087, 2.136, 18.688], [4.893, 8.856, 15.947], [8.62, 8.167, 13.997], [9.015, 1.679, 18.3], [5.238, 6.814, 12.633], [0.532, 2.77, 18.181], [1.845, 1.585, 20.366], [1.848, 9.558, 20.564], [5.135, 1.938, 18.319], [-0.334, 8.257, 17.976], [1.802, 5.702, 16.655], [0.097, 0.172, 20.851], [5.35, 1.582, 20.365], [5.356, 6.994, 18.223], [1.845, 6.836, 20.367], [8.322, 10.433, 17.784], [3.599, 5.42, 20.847], [7.298, 1.089, 15.432], [3.6, 6.787, 22.321], [7.068, 7.988, 17.542], [8.848, 9.556, 20.559], [3.6, 3.979, 22.374], [1.759, 8.774, 16.225], [5.35, 9.554, 20.558], [3.783, 4.48, 16.969], [5.469, 3.526, 17.154], [5.116, 6.121, 16.291], [0.098, 1.539, 22.326], [1.064, 7.993, 12.197], [8.831, 6.876, 18.202], [1.848, 2.834, 21.951], [3.082, 2.838, 18.058], [7.097, 9.23, 22.376], [0.096, 9.232, 22.376], [7.039, 5.679, 18.717], [3.792, 8.274, 18.351], [1.672, 7.071, 15.154], [1.847, 8.084, 21.952], [3.599, 9.229, 22.375], [0.099, 3.982, 22.378], [0.258, 0.441, 18.761], [7.099, 1.539, 22.325], [1.88, 0.658, 16.989], [3.598, 1.537, 22.32], [1.849, 4.306, 20.562], [8.848, 1.585, 20.369], [5.349, 8.082, 21.948], [8.848, 8.083, 21.949], [1.686, 9.5, 11.27], [0.6, 3.87, 15.07], [6.993, 6.363, 12.283], [9.009, 9.222, 15.611], [7.13, 5.54, 16.029], [6.951, 1.742, 13.675], [3.326, 7.596, 14.147], [3.137, 6.862, 12.034], [7.138, 3.892, 17.958], [9.363, 5.01, 13.944], [6.764, 8.881, 14.411], [2.223, 2.934, 12.998], [3.297, 3.894, 15.133], [2.143, 7.0, 18.506]]}, "run_times": ["melt and quench of 2 cells with the learned potential PET-MAD, 64 runs (158 atoms): 2,385 to 8,023 s each on 4 vCPUs (AMD EPYC, Intel Xeon).", "r²SCAN relaxation in VASP, 128 runs (158 atoms): 841 to 3,343 s each on 16 vCPUs (AMD EPYC, Intel Xeon).", "HSE06 single point in VASP, 4 runs (158 atoms): 1,158 to 1,667 s each on 16 vCPUs (AMD EPYC, Intel Xeon)."]}